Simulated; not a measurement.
{"formula": "MnTi4N5", "space_group": "I4/mmm", "property": "band gap", "method": {"name": "HSE06, without phonons or spin–orbit coupling", "program": "dft", "known_error": "In our tests HSE06 left no gap in two magnets that are measured to have one of about 1 eV or more."}, "notes": ["The calculation keeps the crystal's symmetry, so it could miss a gap that needs orbitals or charges to order, or atoms to pair.", "The remaining notes are on the crystal's structure and ground state.", "r²SCAN can give a metal moments that are too large, or that the real one lacks, and can choose the wrong order."], "structure": {"cell": {"a": 2.982, "c": 21.309}, "sites": [["Mn", "2a", 0, 0, 0], ["Ti", "4e", 0, 0, 0.2009], ["Ti", "4e", 0, 0, 0.4011], ["N", "2b", 0, 0, 0.5], ["N", "4e", 0, 0, 0.1015], ["N", "4e", 0, 0, 0.3004]], "relaxed_in": "r²SCAN", "starting_structure": "a calculated one, made by putting other elements into a structure from the Materials Project or the Crystallography Open Database and relaxing it with the learned potential PET-OMat"}, "values": {"band_gap_eV": 0.0}, "ground_state": {"method": "r²SCAN", "program": "dft", "energy_above_hull_meV_per_atom": 14, "band_gap_eV": 0.0, "magnetic_order": "antiferromagnetic"}, "run_times": {"this_property": ["HSE06 single point with band energies, 2 runs (20 atoms, 100 k-points, bands at 8 k-points, spin-polarised): 81 s to 2.1 min each on 16 vCPUs (AMD EPYC).", "PBEsol+U single point, 2 runs (20 atoms, 20 k-points, spin-polarised): 8 to 14 s each on 4 vCPUs (AMD EPYC).", "PBEsol+U search for the lowest filling of the orbitals (20 atoms, 20 k-points, spin-polarised, light settings): 2.1 min on 4 vCPUs (AMD EPYC).", "Together these used 65 vCPU-minutes."]}}